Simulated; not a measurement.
{"formula": "NbBr5", "space_group": "P-1", "property": "relaxed structure and ground state", "method": {"name": "optB88-vdW", "program": "VASP 6.6.1", "in_general": "The crystal is relaxed with density functional theory in VASP, a plane-wave PAW code, using optB88-vdW, a nonlocal van der Waals functional, with spin. DFT starts from a learned potential's guess (PET-MAD or PET-OMat) where that lies near the starting structure, and from the starting structure too where the guess goes far. A few collinear magnetic orders are tried wherever a moment survives, and the relaxation keeps the starting symmetry unless such an order lowers it. All this is at 0 K, for perfectly ordered crystals, without zero-point energy, spin–orbit coupling or a Hubbard U. VASP gives the energies, forces and stresses, and our own optimiser moves the atoms and the cell, with the stress corrected for the finite cutoff."}, "structure": {"cell": {"a": 6.507, "b": 7.093, "c": 9.658, "alpha": 108.88, "beta": 90.85, "gamma": 116.23}, "sites": [["Nb", "2i", 0.1074, 0.2226, 0.2237], ["Br", "2i", 0.0769, 0.8137, 0.5612], ["Br", "2i", 0.1241, 0.6147, 0.8518], ["Br", "2i", 0.2492, 0.1883, 0.9544], ["Br", "2i", 0.3114, 0.0044, 0.2482], ["Br", "2i", 0.458, 0.5876, 0.3351]], "relaxed_in": "optB88-vdW", "starting_structure": "a measured one from the Crystallography Open Database", "before_relaxation": {"space_group": "P-1", "cell": {"a": 6.461, "b": 7.031, "c": 9.584, "alpha": 108.84, "beta": 90.89, "gamma": 116.16}, "sites": [["Nb", "2i", 0.1066, 0.2225, 0.2237], ["Br", "2i", 0.0778, 0.815, 0.5637], ["Br", "2i", 0.1233, 0.6183, 0.8526], ["Br", "2i", 0.2479, 0.1873, 0.9552], ["Br", "2i", 0.3074, 0.0057, 0.2482], ["Br", "2i", 0.4542, 0.5844, 0.3336]]}}, "values": {"volume_Å3_per_atom": 30.98, "density_g_per_cm3": 4.4, "formation_energy_eV_per_atom": -0.905, "band_gap_eV": 1.45, "least_direct_gap_eV": 1.53, "magnetic_order": "none"}, "measured": ["Measured at 215 K: a = 6.461 Å, b = 7.031 Å, c = 9.584 Å, α = 108.84°, β = 90.89° and γ = 116.16° (Tragl and Meyer, Zeitschrift für Kristallographie - New Crystal Structures 222, 161, 2007; COD 8102968). The relaxed volume is 2.3% larger. In the measured cell, the relaxed fractional coordinates put every atom within 0.04 Å of its measured place."], "notes_on_the_results": {"notes": ["Relaxed NbBr₅: space group P-1, 12 atoms in the primitive cell, 30.98 Å³ per atom, 4.40 g/cm³", "Neighbours: Nb has 6 Br at 2.44 to 2.74 Å [NbBr₆ octahedron, uneven bonds, angles 80 to 102°]. Br1 has 1 Nb at 2.44 Å. Br2 has 1 Nb at 2.49 Å. Br3 has 2 Nb at 2.74 Å (100° apart). Br4 has 1 Nb at 2.50 Å. Br5 has 1 Nb at 2.44 Å.", "The strongest bonds, judged by their lengths, form separate Nb₂Br₁₀ groups, and the shortest contact between those is Br–Br at 3.70 Å.", "Formation energy: −0.905 eV per atom, from bcc Nb (space group Im-3m) and solid Br₂ (space group Cmce).", "Magnetism: no moments survive from a start with parallel spins.", "Band gap (optB88-vdW): 1.45 eV, indirect, from a point near k = (−0.14, 0.13, 0.04) to a point near k = (0.28, 0.19, −0.34). The least direct gap is 1.53 eV, at a point near k = (−0.18, 0.13, 0.01). Here k is in the reciprocal axes of the conventional cell."]}, "run_times": {"this_calculation": ["VASP, optB88-vdW single point (12 atoms, 18 k-points, spin-polarised, light settings): 3.0 min on 16 vCPUs (Intel Xeon).", "The learned potential PET-OMat, finite-difference Hessian to precondition DFT's relaxation, 2 runs (12 atoms): 10 to 11 s each on 4 vCPUs (Intel Xeon).", "VASP, optB88-vdW relaxation, 2 runs (12 atoms): 8.2 min (18 k-points, 7 steps) and 9.8 min (60 k-points, 3 steps) on 16 vCPUs.", "VASP, optB88-vdW single point with band energies (12 atoms, 32 k-points, bands at 193 k-points): 6.0 min on 16 vCPUs (Intel Xeon).", "Together these used 7.2 vCPU-hours."]}}